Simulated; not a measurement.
{"formula": "AgCrSe2", "space_group": "R3m", "property": "surface energy and band edges", "of": {"face": "(0 0 0 1)", "terminations": ["Se, with Cr at 1.32 Å beneath it as cut", "Ag, with Se at 1.77 Å beneath it as cut"]}, "method": {"name": "r²SCAN on a slab", "program": "dft"}, "notes": ["Those differ slightly, which adds to the error of any difference between the runs, and can by itself fail a check.", "The cut breaks 8.3 Ag–Se (2.53 Å) bonds per nm², for the two new faces together.", "The slab's two sides differ, so its energy and stress are their means, and any pair of numbers is in the order of the terminations.", "The slab is bare and stoichiometric. A learned potential (PET-OMat) chose its cut.", "The remaining notes are on the crystal's structure and ground state.", "r²SCAN can choose the wrong magnetic order, or give one to a crystal that really has none."], "caution": "Some of these results are doubtful; see the notes after them.", "values": {"mean_surface_energy_J_per_m2": null, "ionisation_energy_eV": null, "electron_affinity_eV": null}, "structure": {"cell": {"a": 3.729, "c": 21.108}, "sites": [["Ag", "3a", 0, 0, 0], ["Cr", "3a", 0, 0, 0.1511], ["Se", "3a", 0, 0, 0.417], ["Se", "3a", 0, 0, 0.8801]], "relaxed_in": "r²SCAN", "starting_structure": "a measured one from the Crystallography Open Database", "slab": {"atoms": 32, "thickness_A": 28.1, "surface_cell": {"a": 3.73, "b": 6.46, "gamma": 90.0}}}, "ground_state": {"method": "r²SCAN", "program": "dft", "energy_above_hull_meV_per_atom": 0, "magnetic_order": "antiferromagnetic"}, "notes_on_the_results": {"notes": ["As cut, the slab has an electric field inside, from a polar cut or from charge that passes between its sides, and it wasn't relaxed. Another termination of this face needn't have one. Such a field tilts a slab's levels, and makes its energy depend on its thickness. So its figures are unreliable, and none is given as a value.", "The remaining notes are on the crystal's structure and ground state.", "Learned potentials relaxed some other structures of this formula and put them higher, and DFT didn't calculate them, so one may still be lower.", "Without a U, the gap in r²SCAN of a compound with moments on an open d shell can be several times too narrow."], "on_the_method": {"known_error": "None applies, since it gives no value."}}, "run_times": {"this_property": ["The learned potential PET-OMat, first guess at the structure, which DFT may not use (8 atoms): 16 s on 4 vCPUs (Intel Xeon).", "The learned potential PET-OMat, screening and relaxations of candidate slabs, 4 runs (at most 96 atoms): from 45 s (1 face) to 3.9 min (12 faces) on 16 vCPUs, summing to 8.0 min.", "r²SCAN single point, 25 runs (spin-polarised): from 22 s (8 atoms, 208 k-points) to 7.0 min (64 atoms, 45 k-points, cell with vacuum) on 16 vCPUs (AMD EPYC), summing to 67 min.", "r²SCAN single point, 4 runs (spin-polarised): from 36 s (8 atoms, 176 k-points) to 4.8 min (8 atoms, 1,440 k-points) on 4 vCPUs, summing to 7.8 min.", "r²SCAN relaxation in a fixed cell, 8 runs (spin-polarised, cell with vacuum): from 32 s (16 atoms, 24 k-points, 4 steps) to 8.4 min (64 atoms, 20 k-points, 8 steps) on 16 vCPUs, summing to 34 min.", "r²SCAN single point with band energies (96 atoms, 8 k-points, bands at 17 k-points, spin-polarised, cell with vacuum): 13 min on 16 vCPUs (AMD EPYC).", "r²SCAN single point with band energies, 2 runs (8 atoms, bands at 1 k-point, spin-polarised): 10 s (49 k-points) and 16 s (128 k-points) on 4 vCPUs (AMD EPYC).", "HSE06 single point with band energies (8 atoms, 49 k-points, bands at 3 k-points, spin-polarised): 42 s on 16 vCPUs (AMD EPYC).", "PBEsol+U single point, 6 runs (8 atoms, 16 k-points, spin-polarised): 3 to 11 s each on 4 vCPUs, summing to 38 s.", "PBEsol+U search for the lowest filling of the orbitals (8 atoms, 16 k-points, spin-polarised, light settings): 5 s on 4 vCPUs (Intel Xeon 6975P-C).", "HSE06 single point with band energies (8 atoms, 49 k-points, bands at 3 k-points, spin-polarised): 1.9 min on 16 vCPUs (AMD EPYC).", "HSE06 single point (64 atoms, 3 k-points, spin-polarised, cell with vacuum): 3.2 h on 32 vCPUs (Intel Xeon).", "HSE06 single point (16 atoms, 24 k-points, spin-polarised, cell with vacuum): 43 min on 16 vCPUs (AMD EPYC).", "Together these used 147 vCPU-hours.", "These runs were for 7 cuts of its faces together."]}}